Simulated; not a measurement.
{"formula": "MnCo3", "space_group": "P4/mmm", "property": "orbital make-up of the electronic states", "method": {"name": "r²SCAN, with Löwdin's projections of the states", "program": "our DFT code", "known_error": "In our tests on 61 crystals, our DFT code and VASP agreed within 0.05 eV on a centre and 1 point on a share nine times in ten, but another choice of orbitals often changes a share by 10 to 60% of itself, and typically moves a centre by 0.1 eV, or by 0.3 for an early metal's d and 0.7 for a metal's p."}, "notes": ["Our DFT code projects the states on free atoms' orbitals, made orthogonal by Löwdin's method, and our own script averages over energy, so counts and shares are approximate.", "A shell's centre is the mean energy of the middle 80% of its filled states, over all its element's atoms, and its marks are the means around their 10% and 90% points. Its count includes its share of the bonds, so a formally empty shell has one too.", "Energies are from the Fermi level, and states are counted down to −12 eV. A shell may have gaps between its marks, so its centre is a mean and needn't be a level. Weight in a distant band can pull a mark far out, and the centre too.", "Densities of states are of both spins, and are converged to about 5%, except beside narrow peaks and in dips. Those at the Fermi level are averaged over about 0.1 eV, so beside a steep edge they take in its tail.", "The rest of the states lies in shells that aren't named, such as most elements' outer s, or in no orbital, as between the atoms. Most metals' empty p shells aren't projected on, so their neighbours' counts and shares take in part of that weight.", "The remaining notes are on the crystal's structure and ground state.", "r²SCAN puts the magnetic metals Cr, Fe and Co too low in energy beside many of their compounds, so one that has been made can seem unstable, most of all where that element is among its competing phases.", "r²SCAN can give a metal moments that are too large, or that the real one lacks, and can choose the wrong order."], "values": {"filled_shells": {"Mn 3d": {"electrons_per_atom": 5.8, "centre_eV": -2.36, "lower_mark_eV": -4.5, "upper_mark_eV": -1.1}, "Co 3d": {"electrons_per_atom": 7.7, "centre_eV": -3.06, "lower_mark_eV": -5.1, "upper_mark_eV": -1.3}}, "states_at_the_fermi_level_per_eV_per_atom": 0.69, "mean_states_per_eV_per_atom_in_ranges_from_the_fermi_level": {"−1.5 to 0 eV": 0.91, "−0.3 to 0 eV": 0.45, "0 to 0.3 eV": 1.03, "0 to 1.5 eV": 0.89}, "shares_at_the_fermi_level_percent": {"Co 3d": 78, "Mn 3d": 10, "the rest": 12}, "states_at_the_fermi_level_per_eV_per_atom_of_its_element": {"Mn 3d": 0.29, "Co 3d": 0.71}}, "structure": {"cell": {"a": 2.833, "c": 5.775}, "sites": [["Mn", "1a", 0, 0, 0], ["Co", "1b", 0, 0, 0.5], ["Co", "2h", 0.5, 0.5, 0.2647]], "relaxed_in": "r²SCAN", "starting_structure": "a calculated one from the Alexandria database"}, "ground_state": {"method": "r²SCAN", "program": "our DFT code", "energy_above_hull_meV_per_atom": 3, "magnetic_order": "ferromagnetic"}, "notes_on_the_results": {"notes": ["Within 1.5 eV of the Fermi level the density of states, per eV and atom and averaged over about 0.1 eV, is highest (1.99) at −1.25 eV. Within 1.5 eV of the Fermi level it is lowest (0.20) at −0.40 eV."]}, "run_times": {"this_property": ["Our DFT code, r²SCAN single point with density of states (4 atoms, 1,014 k-points, 6,348-point k-mesh for the density of states, spin-polarised): 44 s on 4 vCPUs (AMD EPYC)."]}}